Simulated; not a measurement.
{"title": "The resistivity that dilute Ge adds to TiSi", "method": "Plane-wave PAW DFT in our DFT code, at 570 eV with a Fermi–Dirac smearing of 0.1 eV. In a small cell of 64 sites, r²SCAN relaxed each defect from one or more shaken starts with no symmetry, and the lowest end was searched for lower electronic and magnetic states in each functional but LAK, which is run without spin, and only where r²SCAN finds no moment. A moment that gains under 0.01 eV is dropped. That form, and up to two within 0.2 eV of it, were then relaxed with their symmetry held in a large cell of 192 sites at the crystal's own lattice, which chose between them. The resistivity is that of a lone defect in the infinite metal, to all orders in the large cell's self-consistent potential (on 3×3×3 k-points), and is averaged over its equivalent sites and orientations. One at.% is one defect for each 100 of the crystal's atoms. PBEsol, RPBE and LAK take the same structure, scaled to their own volume of the crystal. It's the cold, dilute limit, with no phonons, clusters or Kondo effect, and with no spin–orbit coupling unless that is named.", "our tests": "In our r²SCAN tests on about ten symmetric defects in six good metals, a denser mesh or a smearing of 0.04 eV changed the resistivity by at most 2%, and a cell of half the size by at most 4% (or 5% for one very weak scatterer). On 28 impurities' places, about twice as many fresh starts of the same kinds found nothing lower by more than about 0.01 eV, but other kinds of start often did. The functionals' spread is no bound on the error. Where H, B, C, N, O, F, P, S, Cl or Ar stands for a host atom, it was also searched from farther off that site. That found a lower form or pair at about one site in five, as their records say. Other guests had that search only in a few roomy hosts. About 600 of the searched sites also had a wider search in VASP, which led to a still lower form or pair at about 4% of them, so some of the rest probably have one too.", "lab check": "This method passed its lab check on elemental metals. The main method differed from the measured residual resistivities of 67 solutes and vacancies, in 12 elemental metals, by 30% on average, where our limit for passing is 35%. The 6 vacancies were off by a factor of 1.6 on average (5 too high), and the 12 solutes in cobalt by a factor of 1.6 on average (11 too low). The worst was a magnetic solute, too low by a factor of 4.9 in r²SCAN, but within a quarter in three other functionals. The main method differed from 6 less certain values, among them Ru's only two, by a factor of 2.3 on average. We found no measurement for Rh, Ir or a compound.", "host": {"formula": "TiSi", "structure": "FeB type", "space group": "Pnma (62)", "a, b and c in r²SCAN, Å": [6.508, 3.631, 4.991]}, "defects": [{"defect": "Ge on the Ti site", "the added resistivity in the dilute limit, in µΩ·cm per at.%, as a mean over directions": {"r²SCAN": 71.9, "PBEsol": 67.6, "RPBE": 64.3, "LAK": 73.1}, "the methods' range, as % of their mean": 13, "that resistivity along each axis, in r²SCAN": {"a": 74.5, "b": 71.7, "c": 69.4}, "that resistivity from the small cell, in r²SCAN": {"relaxed": 78.5, "with the host's atoms left on their sites": 74.7}, "the relaxed defect, in r²SCAN": {"nearest atoms' distances from it, Å (and those of their sites in the perfect crystal)": ["1 Si at 2.36 (2.15)", "2 Si at 2.60 (2.61)", "2 Si at 2.76 (2.81)", "2 Ti at 2.87 (2.87)", "1 Si at 2.89 (2.85)"], "largest move of a host atom, Å": 0.22, "distance from the site's middle, Å": 0.44, "swelling of the crystal at a fixed number of sites, Å³, from the stress": 6.3, "Bader charge, e": -0.18, "host atoms' median Bader charges, e": {"Ti": 1.26, "Si": -1.26}}, "search": {"starts": 1}, "doubts": ["Some of these results are doubtful; see the notes after them."], "notes_on_the_results": {"doubts": ["Defects add very much in this crystal, as they do in semimetals. The value is only the slope at vanishing concentration, with the pure, cold crystal's Fermi level. A whole at.% would shift and blur the bands, and may add far less, as it may at room temperature."]}}, {"defect": "Ge on the Si site", "the added resistivity in the dilute limit, in µΩ·cm per at.%, as a mean over directions": {"r²SCAN": 0.935, "PBEsol": 0.851, "RPBE": 0.836, "LAK": 0.852}, "the methods' range, as % of their mean": 11, "that resistivity along each axis, in r²SCAN": {"a": 0.957, "b": 0.958, "c": 0.888}, "that resistivity from the small cell, in r²SCAN": {"relaxed": 0.899, "with the host's atoms left on their sites": 0.331}, "the relaxed defect, in r²SCAN": {"nearest atoms' distances from it, Å (and those of their sites in the perfect crystal)": ["2 Si at 2.45 (2.42)", "1 Ti at 2.56 (2.51)", "2 Ti at 2.59 (2.56)", "2 Ti at 2.60 (2.57)", "1 Ti at 2.76 (2.75)", "1 Ti at 2.81 (2.80)"], "largest move of a host atom, Å": 0.05, "swelling of the crystal at a fixed number of sites, Å³, from the stress": 2.4, "Bader charge, e": -1.3, "host atoms' median Bader charges, e": {"Ti": 1.26, "Si": -1.26}}, "search": {"starts": 1}, "doubts": ["Some of these results are doubtful; see the notes after them."], "notes_on_the_results": {"doubts": ["Defects add very much in this crystal, as they do in semimetals. The value is only the slope at vanishing concentration, with the pure, cold crystal's Fermi level. A whole at.% would shift and blur the bands, and may add far less, as it may at room temperature."]}}], "where it sits": {"about": "Each place's energy over the lowest one's, in eV, with any host atom that it replaces returned to the crystal. Vibrations are left out, and this doesn't say how much dissolves. The energies depend on the host's chemical potentials, and are given at the two outer bounds, where one of its own point defects costs nothing. A compound that forms a second phase first can stop an eV or more short of either. A functional is left out if those defects lack it, or if in it they would form by themselves. A place that is lowest at both bounds is lowest at any composition, and otherwise these don't settle it.", "at the bound that is rich in Ti": {"on the Ti site": {"r²SCAN": 6.86, "PBEsol": 6.51, "RPBE": 6.1}, "on the Si site": {"r²SCAN": 0.0, "PBEsol": 0.0, "RPBE": 0.0}}, "at the bound that is rich in Si": {"on the Ti site": {"r²SCAN": 0.0, "PBEsol": 0.0, "RPBE": 0.0}, "on the Si site": {"r²SCAN": 0.16, "PBEsol": 0.16, "RPBE": 0.3}}, "halfway between those": {"on the Ti site": {"r²SCAN": 3.35, "PBEsol": 3.17, "RPBE": 2.9}, "on the Si site": {"r²SCAN": 0.0, "PBEsol": 0.0, "RPBE": 0.0}}}, "series": ["The resistivity of Ge in place of an atom in conductors for wiring (those whose own defects typically add over 60 µΩ·cm per at.%)", "The resistivity of foreign atoms on the Ti site of TiSi", "The resistivity of foreign atoms on the Si site of TiSi"], "structures, in r²SCAN": {"crystal": {"primitive vectors, Å": [[0.0, 3.6313, 0.0], [0.0, 0.0, 4.9906], [6.5078, 0.0, 0.0]], "atoms, Å": ["Ti 4.3989 0.9078 1.8552", "Ti 2.1089 2.7234 3.1354", "Ti 5.3628 2.7234 4.3505", "Ti 1.145 0.9078 0.6401", "Si 3.5399 0.9078 4.2686", "Si 2.9679 2.7234 0.722", "Si 6.2218 2.7234 1.7733", "Si 0.286 0.9078 3.2173"], "supercell, in primitive vectors": [[-3, 2, 0], [3, 2, 0], [0, -2, -2]]}, "Ge on the Ti site": {"place in the crystal, Å": [4.399, 0.908, 1.855], "nearest atoms, from there": ["Ge -0.273 0 0.346", "Si 1.784 1.794 -0.092", "Si 1.784 -1.794 -0.092", "Si -1.39 1.826 -1.135", "Si -1.39 -1.826 -1.135", "Si -0.86 0 -2.604", "Si -0.935 0 2.616", "Si 2.431 0 1.367", "Ti -2.29 1.805 1.295", "Ti -2.29 -1.805 1.295", "Ti 0.945 1.798 2.485", "Ti 0.945 -1.798 2.485", "Ti 0.957 -1.849 -2.52", "Ti 0.957 1.849 -2.52", "Ti -3.268 0 -1.226", "Ti 3.297 0 -1.214", "Ti 0.009 3.676 -0.016", "Ti 0.009 -3.676 -0.016", "Si 2.391 0 -3.608", "Si -4.121 0 1.364", "Si -0.858 3.628 2.403", "Si -0.858 -3.628 2.403", "Si 2.391 -3.621 1.341", "Si 2.391 3.621 1.341", "Si -0.877 -3.649 -2.588", "Si -0.877 3.649 -2.588"]}, "Ge on the Si site": {"place in the crystal, Å": [3.54, 0.908, 4.269], "nearest atoms, from there": ["Ge 0.024 0 -0.044", "Si -0.58 -1.832 1.462", "Si -0.58 1.832 1.462", "Ti -1.448 1.839 -1.141", "Ti -1.448 -1.839 -1.141", "Ti 1.848 1.84 0.087", "Ti 1.848 -1.84 0.087", "Ti 0.885 0 -2.459", "Ti 0.86 0 2.59", "Ti -2.403 0 1.367", "Si -3.254 0 -1.053", "Si 3.258 0 -1.053", "Si 0.001 3.633 0.001", "Si 0.001 -3.633 0.001", "Si -0.572 1.816 -3.547", "Si -0.572 -1.816 -3.547", "Si 2.683 -1.816 2.499", "Si 2.683 1.816 2.499", "Si 2.69 1.82 -2.495", "Si 2.69 -1.82 -2.495", "Ti 4.112 0 1.363", "Ti -2.395 0 -3.629", "Ti 0.861 3.631 -2.413", "Ti 0.861 -3.631 -2.413", "Ti -1.434 -1.815 3.864", "Ti -1.434 1.815 3.864"]}}, "run_times": ["r²SCAN relaxation of the perfect crystal in our DFT code (8 atoms): 20 s on 8 vCPUs (AMD EPYC).", "r²SCAN relaxations from several starts, without symmetry, in our DFT code, 2 runs (64 atoms): 315 to 783 s each on 16 vCPUs (AMD EPYC, AMD EPYC 9755).", "r²SCAN search for lower electronic states in our DFT code, 2 runs (64 atoms): 383 to 1,041 s each on 16 vCPUs (AMD EPYC, AMD EPYC 9755).", "PBEsol stresses of the perfect crystal, for its volume, in our DFT code (8 atoms): 35 s on 8 vCPUs (AMD EPYC).", "PBEsol search for lower electronic states in our DFT code, 2 runs (64 atoms): 136 to 187 s each on 16 vCPUs (AMD EPYC).", "RPBE stresses of the perfect crystal, for its volume, in our DFT code (8 atoms): 35 s on 8 vCPUs (AMD EPYC).", "RPBE search for lower electronic states in our DFT code, 2 runs (64 atoms): 197 to 384 s each on 16 vCPUs (AMD EPYC, Intel Xeon Platinum 8488C).", "r²SCAN relaxation in our DFT code, 2 runs (192 atoms): 492 to 800 s each on 16 vCPUs (AMD EPYC 9755, Intel Xeon 6975P-C).", "r²SCAN residual resistivity in our DFT code, 6 runs (64 to 192 atoms): 197 to 1,263 s each on 16 vCPUs (AMD EPYC, Intel Xeon, Intel Xeon Platinum 8375C, Intel Xeon Platinum 8488C).", "PBEsol residual resistivity in our DFT code, 2 runs (192 atoms): 362 to 536 s each on 16 vCPUs (AMD EPYC, Intel Xeon 6975P-C).", "RPBE residual resistivity in our DFT code, 2 runs (192 atoms): 352 to 855 s each on 16 vCPUs (AMD EPYC, Intel Xeon).", "LAK stresses of the perfect crystal, for its volume, in our DFT code (8 atoms): 43 s on 8 vCPUs (AMD EPYC).", "LAK residual resistivity in our DFT code, 2 runs (192 atoms): 1,035 to 1,523 s each on 16 vCPUs (AMD EPYC 9755, Intel Xeon).", "r²SCAN single point on the perfect supercell in our DFT code, 2 runs (64 to 192 atoms): 17 to 35 s each on 16 vCPUs (AMD EPYC).", "PBEsol single point on the perfect supercell in our DFT code (192 atoms): 50 s on 16 vCPUs (AMD EPYC).", "RPBE single point on the perfect supercell in our DFT code (192 atoms): 30 s on 16 vCPUs (AMD EPYC).", "r²SCAN stresses of the perfect crystal, for its volume, in our DFT code (8 atoms): 40 s on 8 vCPUs (AMD EPYC)."]}